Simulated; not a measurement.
{"formula": "ZrAu6In", "space_group": "Pmm2", "property": "electric field gradients and quadrupole couplings", "method": {"name": "r²SCAN", "program": "dft", "known_error": "These runs use's own PAW data, which differ from the ground state's."}, "notes": ["The gradients are for atoms at rest. Vzz is the tensor's principal value of largest size. A coupling is the size of eQVzz/h, for the isotope's tabulated quadrupole moment Q (Stone, IAEA, INDC(NDS)-0833, 2021). A site's number counts its element's sites in the structure's order.", "Spin–orbit coupling is left out, which can move the gradients at and beside Au and In. In our tests it moved some heavy elements' by next to nothing, and Bi's in Bi₂Se₃ by over half."], "caution": "Some of these results are doubtful; see the notes after them.", "structure": {"cell": {"a": 4.911, "b": 5.908, "c": 5.051}, "sites": [["Zr", "1a", 0, 0, 0], ["Au", "1b", 0, 0.5, 0.0024], ["Au", "1c", 0.5, 0, 0.6946], ["Au", "2g", 0, 0.2501, 0.4999], ["Au", "2h", 0.5, 0.245, 0.1837], ["In", "1d", 0.5, 0.5, 0.6837]], "relaxed_in": "r²SCAN", "starting_structure": "a calculated one from the Open Quantum Materials Database"}, "values": {"sites": {"Zr": {"Vzz_1e21_V_per_m2": 1.41, "asymmetry": 0.89, "isotope": "91Zr", "quadrupole_coupling_size_MHz": 5.98, "highest_NQR_line_MHz": 1.61}, "Au1": {"Vzz_1e21_V_per_m2": -8.26, "asymmetry": 0.75, "Vzz_axis": "along c", "isotope": "197Au", "quadrupole_coupling_size_MHz": 109, "highest_NQR_line_MHz": 59.5}, "Au2": {"Vzz_1e21_V_per_m2": -10.8, "asymmetry": 0.7, "Vzz_axis": "along c", "isotope": "197Au", "quadrupole_coupling_size_MHz": 142, "highest_NQR_line_MHz": 76.8}, "Au3": {"Vzz_1e21_V_per_m2": 1.66, "asymmetry": 0.97, "Vzz_axis": "along a", "isotope": "197Au", "quadrupole_coupling_size_MHz": 21.9, "highest_NQR_line_MHz": 12.6}, "Au4": {"Vzz_1e21_V_per_m2": -2.88, "asymmetry": 0.37, "Vzz_axis": "at 22° to its shortest bond (to Au)", "isotope": "197Au", "quadrupole_coupling_size_MHz": 38.1, "highest_NQR_line_MHz": 19.5}, "In": {"Vzz_1e21_V_per_m2": -0.54, "asymmetry": 0.37, "isotope": "115In", "quadrupole_coupling_size_MHz": 10.0, "highest_NQR_line_MHz": 1.66}}}, "ground_state": {"method": "r²SCAN", "program": "dft", "energy_above_hull_meV_per_atom": 54, "magnetic_order": "none"}, "notes_on_the_results": {"notes": ["By Löwdin's projections in the DFT code, Au1's d orbitals hold 9.67 electrons, and dxy + dx²−y² − (dxz + dyz)/2 − dz² is −0.02, with z along the axis of Vzz; Au2's d orbitals hold 9.66 electrons, and dxy + dx²−y² − (dxz + dyz)/2 − dz² is −0.01, with z along the axis of Vzz; Au4's d orbitals hold 9.68 electrons, and dxy + dx²−y² − (dxz + dyz)/2 − dz² is +0.01, with z along the axis of Vzz. These counts move charge from anions to cations, so they compare only between sites with like neighbours, and to about 0.03 electron. A positive imbalance makes Vzz more positive, but uneven p orbitals, which aren't counted, often outweigh it.", "The gradient at Au1, Au2, Au3 and Au4 is less sure than the known error says. Those of linear gold(I) were 11 to 38% too small, and those of square-planar gold(III) up to 1.9 mm/s off, most of all where the measured one is near zero.", "At Zr and In, a coarser mesh of k-points may change the gradient by up to a quarter, or by 0.04 × 10²¹ V/m² where it is small.", "Where the asymmetry is near 1, Vzz's sign and axis say little."]}, "run_times": {"this_property": ["r²SCAN single point with electric field gradients (8 atoms, 2,640 k-points): 2.7 min on 4 vCPUs (Intel Xeon).", "r²SCAN single point with electric field gradients on a coarser k-mesh as a check (8 atoms, 1,296 k-points): 2.4 min on 4 vCPUs (Intel Xeon).", "r²SCAN single point (8 atoms, 588 k-points): 51 s on 4 vCPUs (Intel Xeon).", "Together these used 23 vCPU-minutes."]}}